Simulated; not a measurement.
{"formula": "V3RhAu", "space_group": "I4mm", "property": "relaxed structure and formation energy", "method": {"name": "r²SCAN", "program": "dft", "known_error": "On magnetic metals in our tests, it missed measured formation enthalpies by 0.08 eV per atom and volumes by 2% on average. Its competing phases and elements may have used any of our builds. Put on one zero, their energies agreed within 0.13 meV per atom in nine of ten, but about one magnetic run in fifty ended in another state."}, "notes": ["A learned potential took the relaxation's first steps, and DFT finished it. No distortion of lower symmetry was looked for, except any that an order of spins or orbitals brings, so the crystal may be unstable against one.", "The values with spin–orbit coupling rest on a further run, with no atom moved and the spins started along c. All the others leave it out.", "The hull is built from a list of measured and predicted phases of these elements, in the same method. Most of those were relaxed by a learned potential and then loosely by DFT, which in a few left the potential's cell as it was.", "In our tests the cohesive energies of 22 transition metals missed by 0.4 eV per atom on average, and a compound carries its elements' errors in proportion.", "The states at the Fermi level are averaged over about 0.1 eV.", "A label such as V1 counts that element's sites, in the structure's order.", "The formation energy is relative to bcc V, fcc Rh and fcc Au.", "Our list of phases has no other structure of this formula, so none was compared."], "caution": "Some of these results are doubtful; see the notes after them.", "values": {"formation_energy_eV_per_atom": -0.218, "energy_above_hull_meV_per_atom": 96, "cohesive_energy_eV_per_atom": 4.79, "band_gap_eV": 0.0, "states_at_fermi_level_per_eV_per_atom": 0.83, "unenhanced_sommerfeld_coefficient_mJ_per_K2_per_mol_of_atoms": 1.96, "density_g_per_cm3": 10.55, "volume_Å3_per_atom": 14.24, "magnetic_order": "antiferromagnetic", "kind_of_order_is_decided_in_this_method": false, "net_moment_μB_per_formula_unit": 0.0, "formation_energy_with_spin_orbit_eV_per_atom": -0.228, "band_gap_with_spin_orbit_eV": 0.0, "states_at_fermi_level_with_spin_orbit_per_eV_per_atom": 0.83, "dimensions_of_bonding": 3, "is_polar": true, "nearest_neighbours_Å": {"V–Rh": 2.5, "V–V": 2.52, "V–Au": 2.71}, "neighbours": {"V1": "9 V (4 at 2.52, 1 at 2.85 and 4 at 3.03 Å) and 4 Au at 2.71 Å", "V2": "4 Rh at 2.50 Å and 9 V (4 at 2.63, 1 at 2.85 and 4 at 3.03 Å)", "V3": "12 V (4 at 2.52, 4 at 2.63 and 4 at 3.03 Å), 1 Rh at 2.80 Å and 1 Au at 2.99 Å", "Rh": "5 V (4 at 2.50 and 1 at 2.80 Å), 4 Au at 2.89 Å and 4 Rh at 3.03 Å", "Au": "5 V (4 at 2.71 and 1 at 2.99 Å), 4 Rh at 2.89 Å and 4 Au at 3.03 Å"}, "lowest_mixture_of_other_formulas": [{"formula": "V3Rh", "space_group": "Pm-3n", "share_of_atoms": 0.6, "formation_energy_eV_per_atom": -0.365, "structure_is_from": "the Materials Project"}, {"formula": "VAu2", "space_group": "Immm", "share_of_atoms": 0.3, "formation_energy_eV_per_atom": -0.168, "structure_is_from": "the Materials Project"}, {"formula": "VRh", "space_group": "Cmmm", "share_of_atoms": 0.1, "formation_energy_eV_per_atom": -0.442, "structure_is_from": "the Materials Project"}], "energy_above_that_mixture_meV_per_atom": 96}, "structure": {"cell": {"a": 3.034, "c": 15.473}, "sites": [["V", "2a", 0, 0, 0], ["V", "2a", 0, 0, 0.1844], ["V", "2a", 0, 0, 0.5859], ["Rh", "2a", 0, 0, 0.7669], ["Au", "2a", 0, 0, 0.3926]], "relaxed_in": "r²SCAN", "before_relaxation": {"source": "a calculated one from the Open Quantum Materials Database", "space_group": "I4mm", "cell": {"a": 3.016, "c": 15.725}, "sites": [["V", "2a", 0, 0, 0], ["V", "2a", 0, 0, 0.1787], ["V", "2a", 0, 0, 0.5835], ["Rh", "2a", 0, 0, 0.7632], ["Au", "2a", 0, 0, 0.391]]}}, "notes_on_the_results": {"notes": ["The magnetic order is undecided, since the lowest states are too close to rank with confidence. DFT often gives a metal weak moments that the real one lacks, so this one's may not be real."]}, "run_times": {"relaxation_and_ground_state": ["The learned potential PET-OMat, first guess at the structure, which DFT may not use (5 atoms): 14 s on 4 vCPUs (AMD EPYC).", "r²SCAN single point, 11 runs: from 5 s (5 atoms, 512 k-points, light settings) to 45 s (10 atoms, 256 k-points, spin-polarised, light settings) on 4 vCPUs, summing to 3.5 min.", "r²SCAN single point (10 atoms, 800 k-points, spin-polarised): 39 s on 16 vCPUs (AMD EPYC).", "r²SCAN relaxation, 2 runs (5 atoms, 576 k-points): 18 s (6 steps) and 18 s (5 steps) on 4 vCPUs (Intel Xeon).", "r²SCAN relaxation (10 atoms, 800 k-points, spin-polarised, 6 steps): 79 s on 16 vCPUs (AMD EPYC).", "r²SCAN single point with band energies (10 atoms, 800 k-points, bands at 286 k-points, spin-polarised): 52 s on 16 vCPUs (AMD EPYC).", "r²SCAN single point with density of states (10 atoms, 189 k-points, 1,512-point k-mesh for the density of states, spin-polarised): 28 s on 16 vCPUs (AMD EPYC).", "r²SCAN+SOC single point with density of states (10 atoms, 189 k-points, 1,512-point k-mesh for the density of states): 66 s on 16 vCPUs (AMD EPYC).", "Together these used 88 vCPU-minutes."]}}